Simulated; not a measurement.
{"formula": "LuNiC2", "space_group": "Amm2", "property": "relaxed structure and ground state", "method": {"name": "vdW-DF-cx", "program": "VASP 6.6.1", "in_general": "The crystal is relaxed with density functional theory in VASP, a plane-wave PAW code, using vdW-DF-cx, a nonlocal van der Waals functional, with spin. DFT starts from a learned potential's guess (PET-MAD or PET-OMat) where that lies near the starting structure, and from the starting structure too where the guess goes far. A few collinear magnetic orders are tried wherever a moment survives, and the relaxation keeps the starting symmetry unless such an order lowers it. All this is at 0 K, for perfectly ordered crystals, without zero-point energy, spin–orbit coupling or a Hubbard U. VASP gives the energies, forces and stresses, and our own optimiser moves the atoms and the cell, with the stress corrected for the finite cutoff."}, "structure": {"cell": {"a": 3.416, "b": 4.464, "c": 5.915}, "sites": [["Lu", "2a", 0, 0, 0], ["Ni", "2b", 0.5, 0, 0.3897], ["C", "4e", 0.5, 0.1547, 0.6998]], "relaxed_in": "vdW-DF-cx", "starting_structure": "a calculated one from the Materials Project", "before_relaxation": {"space_group": "Amm2", "cell": {"a": 3.448, "b": 4.457, "c": 5.914}, "sites": [["Lu", "2a", 0, 0, 0], ["Ni", "2b", 0.5, 0, 0.3907], ["C", "4e", 0.5, 0.1541, 0.7007]]}}, "values": {"volume_Å3_per_atom": 11.27, "density_g_per_cm3": 9.49, "formation_energy_eV_per_atom": -0.402, "band_gap_eV": 0.0, "magnetic_order": "none"}, "notes_on_the_results": {"notes": ["Relaxed LuNiC₂: space group Amm2, 4 atoms in the primitive cell, 11.27 Å³ per atom, 9.49 g/cm³", "Neighbours: Lu has 8 C (4 at 2.56 and 4 at 2.59 Å) and 6 Ni (2 at 2.87 and 4 at 2.89 Å). Ni has 4 C (2 at 1.91 and 2 at 1.96 Å) and 6 Lu (2 at 2.87 and 4 at 2.89 Å). C has 1 C at 1.38 Å, 2 Ni at 1.91 and 1.96 Å and 4 Lu (2 at 2.56 and 2 at 2.59 Å). The shortest Lu–Lu distance is 3.42 Å and Ni–Ni 3.42 Å.", "Formation energy: −0.402 eV per atom, from hcp Lu (space group P6_3/mmc), ferromagnetic fcc Ni (space group Fm-3m) and graphite (space group P6_3/mmc).", "Magnetism: no moments. No lower state came from starting with parallel spins.", "Band gap (vdW-DF-cx): none, so it is a metal. The density of states at the Fermi level, averaged over about 0.1 eV, is 0.26 per eV per atom."]}, "run_times": {"this_calculation": ["VASP, vdW-DF-cx single point, 4 runs (4 atoms, light settings): from 21 s (490 k-points) to 62 s (490 k-points, spin-polarised) on 16 vCPUs, summing to 2.6 min.", "The learned potential PET-OMat, finite-difference Hessian to precondition DFT's relaxation, 2 runs (4 atoms): 8 to 11 s each on 4 vCPUs (AMD EPYC).", "VASP, vdW-DF-cx relaxation, 2 runs (4 atoms, 3 steps): 86 s (448 k-points) and 4.9 min (2,304 k-points) on 16 vCPUs.", "VASP, vdW-DF-cx single point with band energies (4 atoms, 972 k-points, bands at 386 k-points): 94 s on 16 vCPUs (Intel Xeon).", "Together these used 2.8 vCPU-hours."]}}